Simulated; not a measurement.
{"formula": "Y2AgGa3", "space_group": "P3m1", "property": "relaxed structure and formation energy", "method": {"name": "r²SCAN", "program": "dft", "known_error": "On alloys and other crystals with few anions or none in our tests, it missed measured formation enthalpies by 0.05 eV per atom and volumes by 1.5% on average. Its competing phases and elements may have used any of our builds. Put on one zero, their energies agreed within 0.13 meV per atom in nine of ten, but about one magnetic run in fifty ended in another state."}, "notes": ["A learned potential took the relaxation's first steps, and DFT finished it. No distortion of lower symmetry was looked for, except any that an order of spins or orbitals brings, so the crystal may be unstable against one.", "The hull is built from a list of measured and predicted phases of these elements, in the same method. Most of those were relaxed by a learned potential and then loosely by DFT, which in a few left the potential's cell as it was.", "In our tests the cohesive energies of 22 transition metals missed by 0.4 eV per atom on average, and a compound carries its elements' errors in proportion.", "The states at the Fermi level are averaged over about 0.1 eV.", "A label such as Y1 counts that element's sites, in the structure's order.", "The formation energy is relative to hcp Y (ferromagnetic in r²SCAN, unlike the real metal; the moments lower that metal by about 40 meV per Y atom), fcc Ag and α-Ga.", "The relaxed crystal is itself among the listed phases, one from the Materials Project."], "values": {"formation_energy_eV_per_atom": -0.647, "energy_above_hull_meV_per_atom": 27, "cohesive_energy_eV_per_atom": 3.92, "band_gap_eV": 0.0, "states_at_fermi_level_per_eV_per_atom": 0.21, "unenhanced_sommerfeld_coefficient_mJ_per_K2_per_mol_of_atoms": 0.49, "density_g_per_cm3": 6.56, "volume_Å3_per_atom": 20.87, "magnetic_order": "none", "dimensions_of_bonding": 3, "is_polar": true, "nearest_neighbours_Å": {"Ag–Ga": 2.62, "Ga–Ga": 2.67, "Y–Ag": 2.99, "Y–Ga": 2.99}, "neighbours": {"Y1": "3 Ag at 2.99 Å, 9 Ga (3 at 3.01, 3 at 3.24 and 3 at 3.42 Å) and 1 Y at 3.50 Å", "Y2": "9 Ga (6 at 2.99 and 3 at 3.40 Å), 3 Ag at 3.25 Å and 1 Y at 3.50 Å", "Ag": "4 Ga (3 at 2.62 and 1 at 3.07 Å) and 6 Y (3 at 2.99 and 3 at 3.25 Å)", "Ga1": "3 Ga at 2.67 Å, 6 Y (3 at 3.01 and 3 at 3.40 Å) and 1 Ag at 3.07 Å", "Ga2": "3 Ag at 2.62 Å, 6 Y (3 at 2.99 and 3 at 3.24 Å) and 1 Ga at 3.05 Å", "Ga3": "4 Ga (3 at 2.67 and 1 at 3.05 Å) and 6 Y (3 at 2.99 and 3 at 3.42 Å)"}, "lowest_mixture_of_other_formulas": [{"formula": "YGa2", "space_group": "P6/mmm", "share_of_atoms": 0.5, "formation_energy_eV_per_atom": -0.773, "structure_is_from": "the Materials Project"}, {"formula": "YAgGa", "space_group": "Imm2", "share_of_atoms": 0.5, "formation_energy_eV_per_atom": -0.573, "structure_is_by_analogy": true}], "energy_above_that_mixture_meV_per_atom": 27}, "structure": {"cell": {"a": 4.461, "c": 7.268}, "sites": [["Y", "1a", 0, 0, 0], ["Y", "1a", 0, 0, 0.481], ["Ag", "1b", "1/3", "2/3", 0.2077], ["Ga", "1b", "1/3", "2/3", 0.7857], ["Ga", "1c", "2/3", "1/3", 0.2715], ["Ga", "1c", "2/3", "1/3", 0.6906]], "relaxed_in": "r²SCAN", "before_relaxation": {"source": "a calculated one from the Materials Project", "space_group": "P3m1", "cell": {"a": 4.462, "c": 7.272}, "sites": [["Y", "1a", 0, 0, 0], ["Y", "1a", 0, 0, 0.4818], ["Ag", "1b", "1/3", "2/3", 0.2093], ["Ga", "1b", "1/3", "2/3", 0.7855], ["Ga", "1c", "2/3", "1/3", 0.2705], ["Ga", "1c", "2/3", "1/3", 0.6924]]}}, "notes_on_the_results": {"notes": ["Another structure of this formula, one built by analogy with a form of Er₂CoGa₃, in space group P6_3/mmc, lies 9 meV per atom below the crystal. That structure has a formation energy of −0.655 eV per atom and 20.6 Å³ per atom, and is listed with 24 atoms in its primitive cell. On its own mesh of k-points, that structure's gap is zero in r²SCAN.", "No lower state came from starting with parallel spins.", "Its electrons could fill whole bands, but these overlap the next by at least 0.79 eV."]}, "run_times": {"relaxation_and_ground_state": ["r²SCAN single point, 5 runs (6 atoms): from 9 s (100 k-points, spin-polarised) to 20 s (847 k-points) on 4 vCPUs (Intel Xeon), summing to 71 s.", "r²SCAN relaxation (6 atoms, 375 k-points, 6 steps): 13 s on 4 vCPUs (Intel Xeon 6975P-C).", "r²SCAN single point with band energies (6 atoms, 450 k-points, bands at 237 k-points): 29 s on 4 vCPUs (Intel Xeon 6975P-C).", "Together these used 7.5 vCPU-minutes."]}}